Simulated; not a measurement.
{"formula": "Ba2Cu2NiF12", "space_group": "P-1", "property": "magnetic ground state among collinear orders", "method": {"name": "r²SCAN+U (U = 3 eV on Cu and 2.4 eV on Ni)", "program": "dft", "known_error": "On oxides and halides with a U in our tests, it told rightly whether a magnet has a net moment or is an antiferromagnet in 158 of 184, missed measured ordered moments by 0.3 μB on average, and gave an order to 10 of 11 that really have none. Its competing phases and elements may have used one too. Put on one zero, their energies agreed within 0.13 meV per atom in nine of ten, but about one magnetic run in fifty ended in another state."}, "notes": ["The moments are spins alone, and a site's is that within a sphere whose radius is about 0.4 of its atom's shortest bond.", "A label such as F2 counts that element's sites, in the structure's order.", "In our tests on five chlorides and bromides, the gap in r²SCAN with a U was up to 1.5 eV too narrow. We have tested no fluoride, whose gap may be several eV too narrow.", "Where Cu is beyond divalent, the gap and the moments can be false: r²SCAN with a U gave both to LaCuO₃, whose films are paramagnetic metals (Wang et al., arXiv:2504.07369, 2025)."], "caution": "Some of these results are doubtful; see the notes after them.", "values": {"magnetic_order": "ferrimagnetic", "kind_of_order_is_decided_in_this_method": false, "net_moment_μB_per_formula_unit": 2.0, "magnetisation_T": 0.1, "site_moments_μB": {"Cu": 1.17, "Ni": -1.6, "F2": 0.11, "F3": 0.17, "F4": 0.14, "F5": 0.11, "F6": 0.12}, "list_of_orders": [{"order": "spins opposed in none of the Cu–Cu pairs at 2.95 Å, all of the Cu–Ni pairs at 3.50 Å, all at 3.54 Å and all of the Cu–Cu pairs at 5.60 Å", "energy_meV_per_magnetic_atom": -41}, {"order": "the ground state's order (spins opposed in none of the Cu–Cu pairs at 2.95 Å, all of the Cu–Ni pairs at 3.50 Å, all at 3.54 Å and none of the Cu–Cu pairs at 5.60 Å)", "energy_meV_per_magnetic_atom": -41}, {"order": "spins opposed in all of the Cu–Cu pairs at 2.95 Å, all of the Cu–Ni pairs at 3.50 Å, all at 3.54 Å and all of the Cu–Cu pairs at 5.60 Å", "energy_meV_per_magnetic_atom": -39}, {"order": "parallel spins", "energy_meV_per_magnetic_atom": 0}]}, "structure": {"cell": {"a": 5.252, "b": 6.838, "c": 7.455, "alpha": 63.49, "beta": 70.82, "gamma": 73.84}, "sites": [["Ba", "2i", 0.206, 0.295, 0.2512], ["Cu", "2i", 0.438, 0.7214, 0.3415], ["Ni", "1a", 0, 0, 0], ["F", "2i", 0.0541, 0.7104, -0.0006], ["F", "2i", 0.1102, 0.8829, 0.2662], ["F", "2i", 0.2537, 0.4664, 0.5416], ["F", "2i", 0.3271, 0.8397, 0.5428], ["F", "2i", 0.38, 0.0358, 0.8365], ["F", "2i", 0.474, 0.4041, 0.851]], "relaxed_in": "r²SCAN+U (U = 3 eV on Cu and 2.4 eV on Ni)", "starting_structure": "a guess, made by putting other elements into another crystal's structure, and relaxing or resizing it with learned potentials"}, "ground_state": {"method": "r²SCAN+U", "program": "dft", "energy_above_hull_meV_per_atom": 0}, "notes_on_the_results": {"notes": ["By their coarse meshes of k-points, the list's energies can be several meV off.", "The magnetic order is undecided, since the lowest states are too close to rank with confidence. One of them has opposed spins and no net moment, and the values are for another. Spins are parallel out to 2.95 Å, and opposed in all of the Cu–Ni pairs at 3.53 Å and in all at 3.56 Å.", "No state is clearly lower than this one, of those found from 18 collinear starts. The list's distances and energies, per Cu or Ni atom, are from rougher runs with fewer k-points, on the structure relaxed from parallel spins. With the two compared states relaxed and with the full k-points, this state lies 51 meV per Cu or Ni atom below parallel spins. The gap depends on the order: in r²SCAN+U and on the same k-points, another state, with opposed spins and no net moment, has a gap that is 0.09 eV wider. The list leaves out further states, from −38 up.", "The electrons with a U may settle in several states, and this is the lowest that a search found in this cell."]}}